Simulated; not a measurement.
{"formula": "YNi2Zn2", "space_group": "I4/mmm", "property": "relaxed structure and formation energy", "method": {"name": "r²SCAN", "program": "dft", "known_error": "On alloys and other crystals with few anions or none in our tests, it missed measured formation enthalpies by 0.05 eV per atom and volumes by 1.5% on average. Its competing phases and elements may have used any of our builds. Put on one zero, their energies agreed within 0.13 meV per atom in nine of ten, but about one magnetic run in fifty ended in another state."}, "notes": ["A learned potential took the relaxation's first steps, and DFT finished it. No distortion of lower symmetry was looked for, except any that an order of spins or orbitals brings, so the crystal may be unstable against one.", "The hull is built from a list of measured and predicted phases of these elements, in the same method. Most of those were relaxed by a learned potential and then loosely by DFT, which in a few left the potential's cell as it was.", "In our tests the cohesive energies of 22 transition metals missed by 0.4 eV per atom on average, and a compound carries its elements' errors in proportion.", "The states at the Fermi level are averaged over about 0.1 eV.", "A label such as Ni1 counts that element's sites, in the structure's order.", "The formation energy is relative to hcp Y (ferromagnetic in r²SCAN, unlike the real metal; the moments lower that metal by about 40 meV per Y atom), ferromagnetic fcc Ni and hcp Zn.", "Our list of phases has no other structure of this formula, so none was compared."], "structure": {"cell": {"a": 3.935, "c": 20.351}, "sites": [["Y", "4e", 0, 0, 0.1284], ["Ni", "4d", 0, 0.5, 0.25], ["Ni", "4e", 0, 0, 0.4323], ["Zn", "4c", 0, 0.5, 0], ["Zn", "4e", 0, 0, 0.3158]], "relaxed_in": "r²SCAN", "before_relaxation": {"source": "a calculated one from the Alexandria database", "space_group": "I4/mmm", "cell": {"a": 3.967, "c": 20.719}, "sites": [["Y", "4e", 0, 0, 0.1277], ["Ni", "4d", 0, 0.5, 0.25], ["Ni", "4e", 0, 0, 0.432], ["Zn", "4c", 0, 0.5, 0], ["Zn", "4e", 0, 0, 0.3166]]}}, "values": {"formation_energy_eV_per_atom": -0.346, "energy_above_hull_meV_per_atom": 65, "cohesive_energy_eV_per_atom": 3.62, "band_gap_eV": 0.0, "states_at_fermi_level_per_eV_per_atom": 0.51, "unenhanced_sommerfeld_coefficient_mJ_per_K2_per_mol_of_atoms": 1.2, "density_g_per_cm3": 7.1, "volume_Å3_per_atom": 15.76, "magnetic_order": "none", "dimensions_of_bonding": 3, "is_polar": false, "nearest_neighbours_Å": {"Ni–Zn": 2.37, "Y–Zn": 3.01}, "neighbours": {"Y": "8 Zn (4 at 3.01 and 4 at 3.27 Å) and 8 Ni (4 at 3.04 and 4 at 3.16 Å)", "Ni1": "4 Zn at 2.38 Å, 4 Ni at 2.78 Å and 4 Y at 3.16 Å [distorted cuboctahedron]", "Ni2": "5 Zn (1 at 2.37 and 4 at 2.40 Å), 1 Ni at 2.75 Å and 4 Y at 3.04 Å", "Zn1": "4 Ni at 2.40 Å, 4 Zn at 2.78 Å and 4 Y at 3.27 Å", "Zn2": "5 Ni (1 at 2.37 and 4 at 2.38 Å) and 4 Y at 3.01 Å"}, "shortest_distances_of_other_pairs_Å": {"Y–Y": 3.94}, "lowest_mixture_of_other_formulas": [{"formula": "YNi2Zn3", "space_group": "P6/mmm", "share_of_atoms": 0.686, "formation_energy_eV_per_atom": -0.407, "structure_is_by_analogy": true}, {"formula": "Y3Ni6Zn2", "space_group": "Im-3m", "share_of_atoms": 0.314, "formation_energy_eV_per_atom": -0.42, "structure_is_from": "Alexandria"}], "energy_above_that_mixture_meV_per_atom": 65}, "notes_on_the_results": {"notes": ["No lower state came from starting with parallel or opposed spins."]}, "run_times": {"relaxation_and_ground_state": ["The learned potential PET-OMat, first guess at the structure, which DFT may not use (10 atoms): 10 s on 4 vCPUs (AMD EPYC).", "r²SCAN single point, 9 runs: from 9 s (10 atoms, 243 k-points, light settings) to 31 s (20 atoms, 100 k-points, spin-polarised, light settings) on 4 vCPUs (AMD EPYC), summing to 2.6 min.", "r²SCAN single point, 3 runs (20 atoms, 100 k-points, spin-polarised, light settings): 13 to 19 s each on 16 vCPUs (AMD EPYC), summing to 50 s.", "r²SCAN relaxation (10 atoms, 256 k-points, 6 steps): 9 s on 16 vCPUs (AMD EPYC).", "r²SCAN single point with band energies (10 atoms, 288 k-points, bands at 157 k-points): 9 s on 16 vCPUs (AMD EPYC).", "Together these used 29 vCPU-minutes."]}}